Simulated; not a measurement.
{"formula": "C10H16N2O7", "space_group": "P1", "property": "point defect", "of": {"defect": "H vacancy", "site": ["H", "1a", 0.666, 0.7144, 0.4807]}, "method": {"name": "DD-RSH-CAM supercell at one k-point, with the atoms held where r²SCAN+rVV10 left them after a search in PBEsol, and corrected for its size", "program": "VASP 6.6.1, with our DFT code for the band gap and the permittivities, and pydefect 0.10.1 for the correction"}, "notes": ["In our tests on nine oxides of Zn, Cd or main-group metals, DD-RSH-CAM's gap was always wider than the measured one, by 0.7 eV on average. So this gap may be too wide, and levels may lie nearer one edge or both than is given.", "The remaining notes are on the crystal's structure and ground state.", "The gap in r²SCAN+rVV10 is typically 20 to 30% too narrow, by our tests."], "caution": "Some of these results are doubtful; see the notes after them.", "structure": {"cell": {"a": 7.121, "b": 9.781, "c": 10.53, "alpha": 117.76, "beta": 105.8, "gamma": 91.56}, "sites": [["C", "1a", 0, 0, 0], ["C", "1a", 0.0159, 0.8305, 0.9288], ["C", "1a", 0.0581, 0.7562, 0.0138], ["C", "1a", 0.0772, 0.5965, 0.9465], ["C", "1a", 0.0929, 0.0966, 0.6962], ["C", "1a", 0.1094, 0.0901, 0.5514], ["C", "1a", 0.2425, 0.3869, 0.3427], ["C", "1a", 0.3213, 0.0815, 0.5442], ["C", "1a", 0.4543, 0.375, 0.3407], ["C", "1a", 0.5173, 0.7413, 0.8248], ["C", "1a", 0.5323, 0.5092, 0.3223], ["C", "1a", 0.5361, 0.8186, 0.9799], ["C", "1a", 0.5779, 0.5099, 0.838], ["C", "1a", 0.5749, 0.741, 0.0622], ["C", "1a", 0.5966, 0.5819, 0.9882], ["C", "1a", 0.5931, 0.8211, 0.2261], ["C", "1a", 0.7423, 0.502, 0.3132], ["C", "1a", 0.879, 0.0999, 0.6952], ["C", "1a", 0.9891, 0.7441, 0.7718], ["C", "1a", 1.0081, 0.5901, 0.7091], ["H", "1a", 0.0155, -0.019, 0.4539], ["H", "1a", 0.0652, 0.404, 0.7414], ["H", "1a", 0.0209, 0.0503, 0.1205], ["H", "1a", 0.0459, 0.6808, 0.3565], ["H", "1a", 0.0776, 0.8169, 0.134], ["H", "1a", 0.1199, 0.4035, 0.9687], ["H", "1a", 0.127, 0.5789, 0.136], ["H", "1a", 0.1332, 0.2622, 0.5088], ["H", "1a", 0.1104, 0.0678, 0.9865], ["H", "1a", 0.1321, -0.0119, 0.6944], ["H", "1a", 0.2542, 0.7736, 0.3999], ["H", "1a", 0.3481, 0.208, 0.8574], ["H", "1a", 0.4352, 0.4955, 0.2146], ["H", "1a", 0.4512, 0.2646, 0.2403], ["H", "1a", 0.4717, 0.7511, 0.6291], ["H", "1a", 0.4826, 0.9278, 0.7897], ["H", "1a", 0.4656, 0.7736, 0.2419], ["H", "1a", 0.5291, 0.529, 0.6467], ["H", "1a", 0.5196, 0.9407, 0.0323], ["H", "1a", 0.5315, 0.2951, 0.4818], ["H", "1a", 0.5947, 0.3893, 0.7734], ["H", "1a", 0.6002, 0.9476, 0.2741], ["H", "1a", 0.6048, 0.984, 0.5823], ["H", "1a", 0.6304, 0.5171, 0.0489], ["H", "1a", 0.631, 0.2381, 0.0248], ["H", "1a", 0.666, 0.7144, 0.4807], ["H", "1a", 0.6528, 0.1822, 0.8651], ["H", "1a", 0.7247, 0.7992, 0.2912], ["H", "1a", 0.8552, 0.0167, 0.9452], ["H", "1a", 0.9533, 0.7968, 0.6999], ["H", "1a", 0.9789, 0.372, 0.2165], ["H", "1a", 0.9918, 0.5168, 0.5908], ["O", "1a", 0.0448, 0.2229, 0.5457], ["O", "1a", 0.1214, 0.3598, 0.2119], ["O", "1a", 0.1302, 0.722, 0.3175], ["O", "1a", 0.1968, 0.4202, 0.4559], ["O", "1a", 0.2141, 0.2314, 0.8262], ["O", "1a", 0.3911, 0.1662, 0.5035], ["O", "1a", 0.4067, 0.9844, 0.5772], ["O", "1a", 0.5313, 0.6558, 0.4442], ["O", "1a", 0.5659, 0.1646, 0.9163], ["O", "1a", 0.5796, 0.3855, 0.4749], ["O", "1a", 0.7561, 0.972, 0.5874], ["O", "1a", 0.7681, 0.3782, 0.2075], ["O", "1a", 0.8315, 0.214, 0.7888], ["O", "1a", 0.8702, 0.621, 0.4085], ["N", "1a", 0.0517, 0.5199, 0.7955], ["N", "1a", 0.1205, 0.5208, 0.0244], ["N", "1a", 0.4796, 0.8103, 0.7398], ["N", "1a", 0.5388, 0.5887, 0.7597]], "relaxed_in": "r²SCAN+rVV10", "starting_structure": "a measured one from the Crystallography Open Database"}, "values": {"host_band_gap_eV": 6.26, "stable_charges": [1, -1], "further_charges_may_be_stable": true, "transition_levels": [{"charges": "+1/-1", "above_valence_band_eV": 2.7, "below_conduction_band_eV": 3.56}]}, "ground_state": {"method": "r²SCAN+rVV10", "program": "our DFT code", "energy_above_hull_meV_per_atom": 149, "magnetic_order": "none"}, "notes_on_the_results": {"notes": ["Charges from +3 to −1 were calculated, in a supercell of 140 atoms whose images lie 10.5 Å apart. There, at one mean-value k-point, away from Γ, VASP relaxed ten defect structures with PBEsol, and then, with r²SCAN+rVV10, the best at each charge that the defect held. A relaxation stops, often at its first step in the second functional, once it is predicted to gain under 4 meV more in the first or 8 meV in the second, and that gain is counted. One that runs out of steps may have up to 50 meV left. The size correction (after Kumagai and Oba) uses a static permittivity of 3.9 to 4.3 by axis. Of two sites it is on the one that is lowest at a charge of +1, by 2.00 eV in PBEsol. Its other charges were started only there, and on another site its levels may differ. Of the 32 sites that H has, only three were calculated.", "VASP then ran DD-RSH-CAM on three of the defect's structures and on the perfect cell, with the atoms held. Those are the states that were stable in r²SCAN or might become so, and the hybrid hasn't tested any other charge. The valence-band top is the perfect cell's highest level, moved by r²SCAN's step from its k-point to the true top, and the gap of 6.3 eV is DD-RSH-CAM's by our DFT code. DD-RSH-CAM's share of exact exchange falls from 100% at short range to 40% at long range, which is the inverse of the crystal's electronic permittivity, and is half way between at 0.4 Å.", "As the Fermi level rises through the gap, the defect's charge goes from +1 to −1. (+1/−1) lies 2.70 eV above the valence-band top and 3.56 eV below the conduction-band bottom. It takes more than one electron at once, but there the charge 0 lies 0.04 eV higher, so near that a negative U isn't shown.", "Counting from the valence-band top, the study from r²SCAN+rVV10's energies, in HSE06's gap of 4.1 eV, has (+1/−1) at 1.44 eV. That puts (+1/−1) 2.70 eV below HSE06's conduction-band bottom.", "At a charge of +1, its nearest O (at first 0.98 Å away) moves by under 0.05 Å on average. At a charge of −1, its nearest O (at first 0.98 Å away) moves about 0.3 Å outwards.", "At a charge of 0, DD-RSH-CAM leaves a force of 2.4 eV/Å, net of any in the perfect cell, on an atom of a localised state that misses being stable by 0.04 eV, so that state might gain up to some tenths of an eV by relaxing.", "It didn't settle on every site, so a lower one may have been missed."], "on_the_method": {"known_error": "This sort of defect wasn't checked systematically, but donors' levels deeper than 0.1 eV were 0.4 eV from measured ones on average, and anion vacancies' 0.2 eV."}}, "run_times": {"this_property": ["Our DFT code, r²SCAN DFPT permittivity and Born charges with their ground state (70 atoms, 24 k-points, further k-points of its own for the field's response): 73 s on 16 vCPUs (Intel Xeon).", "Our DFT code, RPA@r²SCAN dielectric matrix at one q-point with its ground state (70 atoms, 2 k-points, 2,562 empty bands, 100 eV screening cutoff): 5.0 min on 16 vCPUs (Intel Xeon).", "Our DFT code, DD-RSH-CAM single point (70 atoms, 12 k-points): 5.3 min on 32 vCPUs (Intel Xeon).", "Our DFT code, DD-RSH-CAM's screened stand-in single point with band energies (70 atoms, 12 k-points, bands at 2 k-points): 2.6 min on 32 vCPUs (AMD EPYC).", "Our DFT code, r²SCAN single point, 2 runs (70 atoms): 18 s (24 k-points) and 50 s (80 k-points) on 16 vCPUs (AMD EPYC).", "Our DFT code, r²SCAN single point with band energies, 2 runs (70 atoms, 24 k-points): 24 s (bands at 15 k-points) and 52 s (bands at 76 k-points) on 16 vCPUs (AMD EPYC).", "Our DFT code, HSE06 single point with band energies (70 atoms, 12 k-points, bands at 2 k-points): 5.4 min on 32 vCPUs (Intel Xeon).", "Our DFT code, r²SCAN single point with band energies (70 atoms, 36 k-points, bands at 4 k-points): 46 s on 16 vCPUs (Intel Xeon).", "Our DFT code, r²SCAN DFPT Γ-point phonons, permittivity and Born charges with their ground state (70 atoms, 24 k-points, further k-points of its own for the field's response): 13 min on 16 vCPUs (Intel Xeon).", "pydefect, finite-size charge corrections, 10 runs: 2 to 3 s each on 4 vCPUs, summing to 22 s.", "Its runs, timed or not, include those on the perfect crystal, and the semilocal search for the defect's structures."]}}